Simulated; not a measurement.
{"formula": "Rh2CoSn", "space_group": "I4/mmm", "property": "phonon-limited electrical resistivity", "method": {"name": "Harmonic phonons and their coupling to each spin's electrons by linear response in PBEsol, without spin–orbit coupling, and then the Boltzmann equation with the spins held in the ground state's order, whose result our own script scales to the converged plasma energies", "program": "dft", "known_error": "It leaves out magnons and disorder of the spins, and in our tests it gave 0.24 to 0.79 times the measured resistivities of seven magnets that are ordered at 300 K, and Fe's current a polarisation of 21%, against 77% measured in a film (arXiv:2412.20531)."}, "notes": ["Rh and Co are ordered here on sites with like surroundings, over which a real sample may mix them at random. The resistivity is the ordered model's. Scattering by disorder is left out, and can far outweigh the phonons', so the disordered alloy's may be many times higher.", "The mesh of phonons stands for a supercell 12 Å wide.", "The resistivity that is given without an axis is the inverse of the conductivity's mean over directions, any mean free path is a mean too, and each plasma energy a root mean square.", "Magnons and disorder of the spins are left out. They add to the resistivity and mix the two spins' currents, the more so the nearer the ordering temperature is, which isn't calculated here.", "A magnet's phonons are interpolated plainly, with no correction from the mesh for the Fermi surface, which can put λ a fifth or more off.", "These numbers are for spins that are held in order, which can itself make directions differ. If the real crystal orders only below 300 K, or not at all, then at 300 K its current isn't polarised, and any disordered moments may scatter more than the phonons do.", "It's in PBEsol since we don't run r²SCAN's linear response on magnets.", "The remaining notes are on the crystal's structure and ground state.", "r²SCAN puts the magnetic metals Cr, Fe and Co too low in energy beside many of their compounds, so one that has been made can seem unstable, most of all where that element is among its competing phases.", "r²SCAN can give a metal moments that are too large, or that the real one lacks, and can choose the wrong order."], "caution": "Some of these results are doubtful; see the notes after them.", "values": {"resistivity_300K_microohm_cm": 10, "resistivity_by_axis_300K_microohm_cm": {"a": 12, "c": 7.2}, "current_weighted_mean_free_path_300K_nm": 15, "currents_spin_polarisation_towards_the_majority_percent": 74, "largest_size_of_that_polarisation_along_any_direction_percent": 83, "carriers_by_spin": {"majority": {"plasma_energy_eV": 4.4, "states_at_fermi_level_per_eV_per_atom": 0.22, "electron_phonon_coupling_lambda": 0.19, "transport_electron_phonon_coupling": 0.2}, "minority": {"plasma_energy_eV": 2.4, "states_at_fermi_level_per_eV_per_atom": 0.79, "electron_phonon_coupling_lambda": 0.3, "transport_electron_phonon_coupling": 0.4}}}, "structure": {"cell": {"a": 4.29, "c": 6.389}, "sites": [["Rh", "4d", 0, 0.5, 0.25], ["Co", "2a", 0, 0, 0], ["Sn", "2b", 0, 0, 0.5]], "relaxed_in": "r²SCAN", "starting_structure": "a calculated one from the Materials Project"}, "ground_state": {"method": "r²SCAN", "program": "dft", "energy_above_hull_meV_per_atom": 15, "magnetic_order": "ferromagnetic"}, "notes_on_the_results": {"notes": ["The values aren't for the structure given, but for the one to which it relaxes again in PBEsol, where its volume is 3.1% smaller and its cell's proportions change by 20%. The moments within its atoms' spheres are 20% below the ground state's, and its net moment is 2.23 μB per formula unit, against the ground state's 2.76.", "The current is shared between the spins by Ziman's formula, as if only phonons scattered, and no collision flipped a spin. Its polarisation is then +74% in the mean over directions, and runs from +66% to +83% with the direction.", "Any mean free path isn't scaled to the converged plasma energies, and its convergence wasn't checked. With an eighth of the points on the mesh for the Fermi surface, the resistivity differs by up to 7%. For any spin that carries much of the current, the full mesh's density of states is within 3% of the converged one. The phonons' own mesh wasn't refined. The phonons were calculated directly at none of the wavevectors that would double the primitive cell, so an instability there could be missed.", "In PBEsol the crystal relaxed again to a c axis 12% longer than the ground state's. So a difference from a value for the structure given may be partly the structure's."]}, "run_times": {"this_property": ["PBEsol single point (4 atoms, 144 k-points, spin-polarised): 2 s on 4 vCPUs (AMD EPYC).", "PBEsol relaxation, 2 runs (4 atoms, spin-polarised): 7 s (800 k-points, 5 steps) and 8 s (576 k-points, 9 steps) on 4 vCPUs (AMD EPYC).", "PBEsol relaxation (4 atoms, 3,888 k-points, spin-polarised, 5 steps): 13 s on 16 vCPUs (Intel Xeon).", "PBEsol DFPT electron–phonon coupling with its ground state and Boltzmann resistivity (4 atoms, 9×9×9 k-mesh, 3×3×3 q-mesh, 20×20×20 fine k- and q-mesh, spin-polarised): 9.8 min on 60 vCPUs (Intel Xeon).", "Together these used 9.9 vCPU-hours."]}}